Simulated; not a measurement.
{"formula": "ZnF3", "space_group": "R-3c", "property": "plasma frequency and Fermi velocity", "method": {"name": "r²SCAN", "program": "The DFT code and BoltzTraP2 26.3.1", "known_error": "In our tests on 28 metals, its plasma frequencies missed the measured ones by 13% in the median and were mostly too high, most of all in the magnets Fe and FeSn, at 1.7 and 2.6 times the measured."}, "notes": ["BoltzTraP2 interpolated the bands from 4579 irreducible k-points. The sums over the Fermi surface are at 300 K, without spin–orbit coupling. The plasma frequency is Drude's, unscreened. All electrons are taken to have one mean free path λ, which isn't calculated. Correlations that make electrons heavier are left out.", "These are the figures of the magnetic order that is given, and can change much with that order.", "The remaining notes are on the crystal's structure and ground state.", "Without a U, r²SCAN can turn an insulating oxide or halide with moments into a metal.", "r²SCAN can give a metal moments that are too large, or that the real one lacks, and can choose the wrong order."], "caution": "The crystal's structure or ground state is in some doubt; see the notes after the results.", "structure": {"cell": {"a": 4.981, "c": 13.294}, "sites": [["Zn", "6b", 0, 0, 0], ["F", "18e", 0.3745, 0, 0.25]], "relaxed_in": "r²SCAN", "starting_structure": "a calculated one from the Alexandria database"}, "values": {"plasma_frequency_eV": 1.61, "rms_fermi_velocity_1e5_m_per_s": 2.16, "resistivity_times_mean_free_path_1e-16_ohm_m2": 43.7, "lowest_plasma_frequency_eV": 1.54, "highest_plasma_frequency_eV": 1.74, "resistivity_times_mean_free_path_along_best_axis_1e-16_ohm_m2": 38.1, "resistivity_times_mean_free_path_along_worst_axis_1e-16_ohm_m2": 47.1, "spin_polarisation_of_current_percent": -100}, "ground_state": {"method": "r²SCAN", "program": "dft", "energy_above_hull_meV_per_atom": 101, "magnetic_order": "ferromagnetic"}, "notes_on_the_results": {"notes": ["The plasma frequency is 1.54 eV in the ab plane and 1.74 along c, with a root mean square of 1.61.", "The resistivity times λ is 47.1 × 10⁻¹⁶ Ω m² in the ab plane and 38.1 along c, with a harmonic mean of 43.7.", "The mean plasma frequency is 0.03 eV for the majority spin and 1.61 eV for the minority spin, which add in squares. In these sums the two spins have 0.00 and 0.25 states per eV and atom. With one relaxation time, the current's spin polarisation is 100%, in favour of the minority spin.", "The remaining notes are on the crystal's structure and ground state.", "The Zn ions lie on a symmetry axis and, by a rough count from the net moment, may have their d level partly filled, and no run started from a Jahn–Teller distortion that alternates from ion to ion. So r²SCAN could have missed a gap that needs such a distortion, or an order of the orbitals or charges."]}, "run_times": {"this_property": ["r²SCAN single point with band energies, 15 runs (8 atoms, 1,024 k-points, spin-polarised): from 7 s (bands at 94 k-points) to 15 s (bands at 763 k-points) on 16 vCPUs, summing to 2.7 min.", "BoltzTraP2, band interpolation and Boltzmann transport, 4 runs (8 atoms, 6 bands): from 4 s (94 irreducible k-points) to 24 s (1,652 irreducible k-points) on 4 vCPUs (AMD EPYC), summing to 41 s.", "BoltzTraP2, band interpolation and Boltzmann transport (8 atoms, 6 bands, 4,579 irreducible k-points): 84 s on 32 vCPUs (AMD EPYC).", "Together these used 91 vCPU-minutes."]}}